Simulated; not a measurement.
{"formula": "YBiO4", "space_group": "P2/c", "property": "effective masses", "method": {"name": "r²SCAN without spin–orbit coupling or phonons, as the bare bands' conductivity masses, averaged over each edge's carriers at 300 K", "program": "The DFT code and BoltzTraP2 26.3.1"}, "notes": ["A carrier's mass is the harmonic mean over directions.", "The distance to the next band is the least at one k-point, among the states within 0.1 eV of the edge.", "Spin–orbit coupling on its heavy atoms can change the masses markedly.", "Coordinates of k are in the reciprocal axes of the conventional cell.", "The remaining notes are on the crystal's structure and ground state.", "The gap in r²SCAN is typically 20 to 30% too narrow, by our tests."], "caution": "Some of these results are doubtful; see the notes after them.", "structure": {"cell": {"a": 5.251, "b": 5.509, "c": 5.469, "beta": 94.42}, "sites": [["Y", "2e", 0, 0.234, 0.25], ["Bi", "2f", 0.5, 0.7144, 0.25], ["O", "4g", 0.2441, 0.0594, 0.5711], ["O", "4g", 0.253, 0.4507, 0.9782]], "relaxed_in": "r²SCAN", "starting_structure": "a calculated one, made by putting other elements into a structure from the Materials Project or the Crystallography Open Database and relaxing it with the learned potential PET-OMat"}, "values": {"electron_mass_mₑ": 0.42, "electron_masses_by_direction_mₑ": {"at 2° from a": 0.31, "at 2° from the normal to the ab plane": 0.52, "along b": 0.52}, "electron_density_of_states_mass_mₑ": 0.42, "effective_density_of_conduction_states_at_300_K_per_cm3": 6.8e+18, "conduction_bottom_at": "Γ", "distance_to_the_next_conduction_band_eV": 1.58, "hole_mass_mₑ": 3.2, "hole_masses_by_direction_mₑ": {"at 41° from c": 1.7, "at 41° from the normal to the bc plane": 3.8, "along b": 12}, "hole_density_of_states_mass_mₑ": 3.6, "effective_density_of_valence_states_at_300_K_per_cm3": 1.7e+20, "valence_top_at": "zone-boundary point k = (0, 0.5, 0)", "distance_to_the_next_valence_band_eV": 0.19}, "ground_state": {"method": "r²SCAN", "program": "dft", "energy_above_hull_meV_per_atom": 0, "magnetic_order": "none"}, "notes_on_the_results": {"notes": ["The gap of these bands, 1.18 eV, is well under HSE06's with spin–orbit coupling, 2.20, so their edges may be other states than the real ones, or have other shapes."], "on_the_method": {"known_error": "We have no test on bands as narrow as its holes', whose masses depend strongly on the functional, and whose real carriers often hop as small polarons."}}, "run_times": {"this_property": ["r²SCAN single point with band energies (12 atoms, 60 k-points, bands at 102 k-points): 12 s on 4 vCPUs (AMD EPYC).", "r²SCAN single point with band energies, 4 runs (12 atoms, 60 k-points): from 7 s (bands at 287 k-points) to 11 s (bands at 320 k-points) on 16 vCPUs, summing to 37 s.", "BoltzTraP2, band interpolation and Boltzmann transport (12 atoms, 5 bands, 581 irreducible k-points): 10 s on 4 vCPUs (AMD EPYC).", "Together these used 11 vCPU-minutes."]}}